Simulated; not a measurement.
{"formula": "Sr5AgGa2", "space_group": "I4/mcm", "property": "electric field gradients and quadrupole couplings", "method": {"name": "r²SCAN", "program": "dft", "known_error": "In our tests on 74 crystals, 83 quadrupole couplings of various elements lay typically 10% from the measured ones, and within 25% four times in five, though small ones can be far off."}, "notes": ["The gradients are for atoms at rest. Vzz is the tensor's principal value of largest size. A coupling is the size of eQVzz/h, for the isotope's tabulated quadrupole moment Q (Stone, IAEA, INDC(NDS)-0833, 2021). A site's number counts its element's sites in the structure's order."], "caution": "Some of these results are doubtful; see the notes after them.", "structure": {"cell": {"a": 8.306, "c": 16.568}, "sites": [["Sr", "4c", 0, 0, 0], ["Sr", "16l", 0.1738, 0.6738, 0.1422], ["Ag", "4a", 0, 0, 0.25], ["Ga", "8h", 0.3925, 0.8925, 0]], "relaxed_in": "r²SCAN", "starting_structure": "a calculated one from the Alexandria database"}, "values": {"sites": {"Sr1": {"Vzz_1e21_V_per_m2": 4.84, "asymmetry": 0.0, "isotope": "87Sr", "quadrupole_coupling_size_MHz": 35.7, "highest_NQR_line_MHz": 5.94}, "Sr2": {"Vzz_1e21_V_per_m2": -1.9, "asymmetry": 0.5, "isotope": "87Sr", "quadrupole_coupling_size_MHz": 14.0, "highest_NQR_line_MHz": 2.28}, "Ag": {"Vzz_1e21_V_per_m2": -4.77, "asymmetry": 0.0}, "Ga": {"Vzz_1e21_V_per_m2": -6.36, "asymmetry": 0.7, "Vzz_axis": "at right angles to c (towards a neighbouring Ga)", "isotope": "69Ga", "quadrupole_coupling_size_MHz": 26.3, "highest_NQR_line_MHz": 14.2}}}, "ground_state": {"method": "r²SCAN", "program": "dft", "energy_above_hull_meV_per_atom": 22, "magnetic_order": "none"}, "notes_on_the_results": {"notes": ["By Löwdin's projections, Ga's p orbital along the axis of Vzz holds 0.85 electrons, and the two across it 0.82 each on average. These counts move charge from anions to cations, so they compare only between sites with like neighbours, and to about 0.03 electron. In our tests an imbalance of under 0.2 electron followed the gradient poorly.", "At Sr1, Sr2 and Ag, a coarser mesh of k-points may change the gradient by up to a quarter, or by 0.04 × 10²¹ V/m² where it is small."]}, "run_times": {"this_property": ["r²SCAN single point with electric field gradients (16 atoms, 392 k-points): 16 s on 16 vCPUs (Intel Xeon).", "r²SCAN single point with electric field gradients (16 atoms, 147 k-points): 51 s on 4 vCPUs (Intel Xeon).", "r²SCAN single point (16 atoms, 147 k-points): 55 s on 4 vCPUs (Intel Xeon).", "Together these used 11 vCPU-minutes."]}}